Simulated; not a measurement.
{"formula": "AgAsF6", "space_group": "R-3", "property": "Bader charges", "method": {"name": "r²SCAN, with Bader's analysis of the density", "program": "our DFT code", "known_error": "In our tests on over 100 crystals, our DFT code's and VASP's mean charges of an element differed by 0.01 e in the median, and by about 0.3 e at most, in perchlorates, where our DFT code's match a calculation with all the electrons."}, "notes": ["A Bader charge is not an oxidation state: in a salt it's usually smaller, and in an alloy it also counts how the atoms share the space.", "Our own script averages the atoms' charges, and gives any maximum of the density on a bond between two like atoms of a non-metal or metalloid to those atoms.", "The remaining notes are on the crystal's structure and ground state.", "r²SCAN puts Cu's and Ag's filled d levels too high, so such a compound's gap is typically 1 to 2 eV too narrow, and can close."], "values": {"mean_charges_e": {"Ag": 0.87, "As": 3.26, "F": -0.69}, "mean_basin_volumes_Å3": {"Ag": 20.2, "As": 5.1, "F": 14.4}}, "structure": {"cell": {"a": 5.17, "c": 14.512}, "sites": [["Ag", "3a", 0, 0, 0], ["As", "3b", 0, 0, 0.5], ["F", "18f", 0.0377, 0.292, 0.4306]], "relaxed_in": "r²SCAN", "starting_structure": "a calculated one from the Alexandria database"}, "ground_state": {"method": "r²SCAN", "program": "our DFT code", "energy_above_hull_meV_per_atom": 0, "magnetic_order": "none"}, "run_times": {"this_property": ["Our DFT code, r²SCAN single point with Bader charges (8 atoms, 7×7×7 k-mesh): 6 s on 4 vCPUs (AMD EPYC)."]}}